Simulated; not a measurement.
{"formula": "Ba8Al10O5(BO3)12", "space_group": "P-1", "property": "point defect", "of": {"defect": "K on Ba's site", "site": ["Ba", "2i", 0.2764, 0.448, 0.8558]}, "method": {"name": "HSE06 supercell at one k-point, with the atoms held where r²SCAN left them after a search in PBEsol, and corrected for its size", "program": "VASP 6.6.1, with our DFT code for the band gap and the permittivities, and pydefect 0.10.1 for the correction", "known_error": "Only two deep acceptors' levels were checked, which were 0.06 and 0.13 eV deeper than measured; it binds localised holes less deeply than our study in r²SCAN, by up to 2 eV in the widest gaps."}, "notes": ["Only the nearest neighbours are listed, so longer bonds may be left out.", "The remaining notes are on the crystal's structure and ground state.", "The gap in r²SCAN is typically 20 to 30% too narrow, by our tests."], "caution": "Some of these results are doubtful; see the notes after them.", "values": {"host_band_gap_eV": 6.25, "stable_charges": [0, -1], "further_charges_may_be_stable": true, "transition_levels": [{"charges": "0/-1", "above_valence_band_eV": 0.95, "below_conduction_band_eV": 5.3}]}, "structure": {"cell": {"a": 9.255, "b": 9.823, "c": 11.109, "alpha": 76.17, "beta": 73.37, "gamma": 78.04}, "sites": [["Ba", "2i", 0.2764, 0.448, 0.8558], ["Ba", "2i", 0.2891, 0.5565, 0.443], ["Ba", "2i", 0.2897, 0.072, 0.4465], ["Ba", "2i", 0.3041, 0.9251, 0.8476], ["Al", "2i", 0.0481, 0.1605, 0.0073], ["Al", "2i", 0.0797, 0.292, 0.7068], ["Al", "2i", 0.0839, 0.7888, 0.7035], ["Al", "2i", 0.3696, 0.863, 0.2045], ["Al", "2i", 0.3973, 0.3659, 0.1866], ["B", "2i", 0.0605, 0.9243, 0.3369], ["B", "2i", 0.0685, 0.426, 0.3344], ["B", "2i", 0.3195, 0.151, 0.0915], ["B", "2i", 0.3823, 0.6585, 0.0601], ["B", "2i", 0.401, 0.2154, 0.6562], ["B", "2i", 0.4035, 0.7153, 0.645], ["O", "1a", 0, 0, 0], ["O", "2i", 0.0344, 0.562, 0.3595], ["O", "2i", 0.0372, 0.0622, 0.3529], ["O", "2i", 0.053, 0.6355, 0.6663], ["O", "2i", 0.0594, 0.1353, 0.6659], ["O", "2i", 0.0593, 0.2857, 0.8665], ["O", "2i", 0.0746, 0.7686, 0.8643], ["O", "2i", 0.2041, 0.8472, 0.3304], ["O", "2i", 0.214, 0.3568, 0.3209], ["O", "2i", 0.2408, 0.1173, 0.0185], ["O", "2i", 0.2741, 0.3138, 0.6346], ["O", "2i", 0.2756, 0.8153, 0.6274], ["O", "2i", 0.3243, 0.2898, 0.0887], ["O", "2i", 0.3624, 0.7981, 0.0747], ["O", "2i", 0.3814, 0.554, 0.1672], ["O", "2i", 0.3953, 0.0429, 0.1674], ["O", "2i", 0.4039, 0.6351, 0.939], ["O", "2i", 0.4217, 0.5838, 0.6215], ["O", "2i", 0.4371, 0.0916, 0.6162], ["O", "2i", 0.4831, 0.2482, 0.7308], ["O", "2i", 0.4957, 0.2475, 0.3013]], "relaxed_in": "r²SCAN", "starting_structure": "a calculated one from the Materials Project"}, "ground_state": {"method": "r²SCAN", "program": "our DFT code", "energy_above_hull_meV_per_atom": 0, "magnetic_order": "none"}, "notes_on_the_results": {"notes": ["Charges from +1 to −1 were calculated, in a supercell of 71 atoms whose images lie 9.3 Å apart. There, at one mean-value k-point, away from Γ, VASP relaxed ten defect structures with PBEsol, and then, with r²SCAN, the best at each charge that the defect held. A relaxation stops, often at its first step in the second functional, once it is predicted to gain under 4 meV more in the first or 8 meV in the second, and that gain is counted. One that runs out of steps may have up to 50 meV left. The size correction (after Kumagai and Oba) uses a static permittivity of 7.8 to 8.7 by axis. Of three sites it is on the one that is lowest at a charge of −1, by 0.14 and 0.33 eV in PBEsol. Its other charges were started only there, and on another site its levels may differ. Of the four sites that Ba has, only three were calculated.", "VASP then ran HSE06 on two of the defect's structures and on the perfect cell, with the atoms held. Those are the states that were stable in r²SCAN or might become so, and the hybrid hasn't tested any other charge. The valence-band top is the perfect cell's highest level, moved by r²SCAN's step from its k-point to the true top, and the gap of 6.2 eV is HSE06's by our DFT code.", "As the Fermi level rises through the gap, the defect's charge goes from 0 to −1. (0/−1) lies 0.95 eV above the valence-band top and 5.30 eV below the conduction-band bottom. No positive state was found to be stable in the gap (but no starting structure put a second hole into the first one's distortion).", "Counting from the valence-band top, the study from r²SCAN's energies, in the same gap, has (0/−1) at 1.86 eV. That study's energy at a charge of 0 isn't plain r²SCAN's, whose self-interaction tends to spread a carrier. The trapped hole's energy is taken from its orbital, as calculated in the same structure without that carrier.", "At a charge of −1, it has 9 O at 2.81 to 3.42 Å and 3 B at 3.27 to 3.42 Å, where Ba had 9 O at 2.73 to 3.34 Å and 3 B at 3.24 to 3.44 Å. At a charge of 0, with one unpaired electron and 79% of the atoms' spin on one O, it has 8 O at 2.73 to 3.31 Å and 2 B at 3.28 to 3.31 Å, where Ba had 9 O at 2.73 to 3.34 Å and 2 B at 3.24 to 3.37 Å (of which 1 O is now 3.53 Å away).", "With self-interaction taken out, the study in r²SCAN traps a hole 1.86 eV from the valence-band top, at a charge of 0. Methods can differ by half an eV or more on such a carrier, even on one structure.", "HSE06 often makes so wide a gap too narrow, by a few tenths of an eV or, in the widest, by over 2 eV, so levels may lie further from one edge or both than is given, and one just inside the true gap may be missed."]}, "run_times": {"this_property": ["Our DFT code, r²SCAN single point (71 atoms, 12 k-points): 17 s on 16 vCPUs (AMD EPYC).", "Our DFT code, HSE06 single point with band energies (71 atoms, 6 k-points, bands at 3 k-points): 6.1 min on 32 vCPUs (AMD EPYC).", "Our DFT code, r²SCAN single point with band energies (71 atoms, 36 k-points, bands at 4 k-points): 32 s on 16 vCPUs (AMD EPYC).", "Our DFT code, r²SCAN DFPT Γ-point phonons, permittivity and Born charges with their ground state (71 atoms, 12 k-points, further k-points of its own for the field's response): 5.9 min on 16 vCPUs (AMD EPYC).", "pydefect, finite-size charge corrections, 22 runs: 2 to 4 s each on 4 vCPUs (AMD EPYC), summing to 53 s.", "Its runs, timed or not, include those on the perfect crystal, and the semilocal search for the defect's structures."]}}